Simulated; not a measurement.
{"formula": "Y6GaTe3Se2", "space_group": "C2/m", "property": "optical response and colour of a metal", "method": {"name": "r²SCAN+rVV10", "program": "dft", "known_error": "In our tests on 21 metals, its reflectance near 633 nm missed the measured one by 4 percentage points in the median, but by 19 to 28 in copper, TiN and AuAl₂, and in an earlier test by 38 in VN."}, "notes": ["The spectrum is that of independent particles, without local fields or spin–orbit coupling. The free electrons' damping isn't calculated, but taken as 0.1 eV. The transitions between bands are smeared by 0.1 eV, and their lifetimes, which would smooth peaks and dips, are left out.", "A reflectance is a flat surface's at normal incidence, and the colour is that of its mirror reflection in daylight. They and ε are means over polarisations. The film is free-standing and has that mean ε, and the sunlight is AM1.5G. The sphere is far smaller than the wavelength, and a value for a range is a mean over photon energy. The dip is the lowest clear local minimum from 390 to 750 nm, and its place is only rough.", "The lowest plasmon is taken as the first energy at which ε₁ rises through zero with an ε₂ under 2, or under 5 if that zero is sharp. The strongest peak of energy loss can lie far higher. Over 8 eV ε₁ often grazes zero, so the plasmon can be many eV wide, and another zero could have counted. Its energy hasn't been tested against measurement."], "structure": {"cell": {"a": 7.266, "b": 12.574, "c": 7.432, "beta": 108.93}, "sites": [["Y", "4i", 0.2488, 0, 0.7771], ["Y", "8j", 0.2353, 0.1619, 0.2208], ["Ga", "2a", 0, 0, 0], ["Te", "2d", 0, 0.5, 0.5], ["Te", "4h", 0, 0.1701, 0.5], ["Se", "4g", 0, 0.3341, 0]], "relaxed_in": "r²SCAN+rVV10", "starting_structure": "a calculated one from the Alexandria database"}, "values": {"unscreened_plasma_energy_of_free_electrons_eV": 3.72, "least_unscreened_plasma_energy_over_polarisations_eV": 2.98, "polarisation_of_plasmon_and_onset": "in the direction in which the crystal conducts best", "lowest_plasmon_eV": 15.88, "interband_onset_eV": null, "reflectance_percent": {"450 nm": 26, "550 nm": 29, "633 nm": 31, "650 nm": 33}, "permittivity_at_633_nm": {"ε1": 2.1, "ε2": 7.1}, "dip_in_reflectance": {"wavelength_nm": 420, "reflectance_percent": 25}, "interband_ε2": {"0.5 eV": 13, "0.75 eV": 5.0, "1 eV": 7.7, "1.25 eV": 8.6, "1.5 eV": 9.4, "2 eV": 6.7, "3 eV": 5.4, "5 eV": 8.2}, "colour_CIELAB": {"L*": 61, "a*": 0, "b*": 4, "C*": 4}, "sunlight_absorbed_by_an_opaque_piece_percent": 60, "daylight_through_a_10_nm_film_percent": 52, "width_of_hyperbolic_range_eV": 0.14, "absorption_of_a_small_sphere_in_water_um2_per_um3": {"400 to 700 nm": 19, "700 to 1350 nm": 13}, "mean_interband_ε2_from_800_to_2500_nm": 8.0}, "ground_state": {"method": "r²SCAN+rVV10", "program": "dft", "energy_above_hull_meV_per_atom": 0, "magnetic_order": "none"}, "notes_on_the_results": {"notes": ["The free electrons' plasma energy is 3.72 eV (4.1 along b, 4.0 along a and 3.0 perpendicular to the ab plane). The plasmon is given for light polarised in the direction in which the crystal conducts best. That polarisation's ε₁ first rises through zero at 1.28 eV, but with an ε₂ of 5.6 that is too damped to count as a plasmon. The lowest zero that is sharp, or has little loss, is the plasmon at 15.88 eV.", "Up to 8 eV, the mean ε₂ of the transitions between bands has local peaks of 9.4 at 1.5 eV and 8.7 at 4.5 eV. For light polarised in the direction in which the crystal conducts best, the ε₂ of the transitions between bands is already over 1 at 0.3 eV, the lowest energy that is looked at, so no onset is given. A clear window, in which it stays under 1 just above the plasmon, is looked for only where the plasmon lies under 5 eV.", "At 633 nm, depending on the polarisation, the reflectance runs from 30 to 35%, a contrast of 5 points.", "Between 0.5 and 5 eV, a small sphere of it in water absorbs with its most prominent peak at 1.17 eV, where its cross-section for each volume is 17 μm² per μm³ and ε is −3.1 + 5.4i for the polarisation that absorbs most. By 5 eV that cross-section has risen further, to 43. The sphere's plasmon needs ε₁ near −3.5 and a small ε₂.", "From 0.83 eV to 0.97 eV the crystal is hyperbolic: ε₁ is negative for one polarisation and positive for another, and in both larger in size than ε₂. The loss matters least at 0.88 eV, where ε is −15 + 6.4i along b and 9.5 + 6.9i perpendicular to the ab plane. Its lower end is set by the positive ε₁, and just beyond it ε is 4.9 + 5.5i perpendicular to the ab plane. Its upper end is set by the positive ε₁, and just beyond it ε is 13 + 14i nearly perpendicular to the ab plane."]}, "run_times": {"this_property": ["r²SCAN+rVV10 single point with independent-particle optics (12 atoms, 192 k-points, 199 bands, k·p interpolation between the k-points): 89 s on 16 vCPUs (AMD EPYC)."]}}